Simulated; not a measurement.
{"formula": "C24H19NO5S", "space_group": "P1", "property": "Bader charges", "method": {"name": "r²SCAN+rVV10, with Bader's analysis of the density", "program": "our DFT code", "known_error": "In our tests on over 100 crystals, our DFT code's and VASP's mean charges of an element differed by 0.01 e in the median, and by about 0.3 e at most, in perchlorates, where our DFT code's match a calculation with all the electrons."}, "notes": ["Sites are numbered by element in the order of the structure's list, and are given only where an element's atoms differ by 0.05 e or more.", "A Bader charge is not an oxidation state: in a salt it's usually smaller, and in an alloy it also counts how the atoms share the space.", "Our own script averages the atoms' charges, and gives any maximum of the density on a bond between two like atoms of a non-metal or metalloid to those atoms.", "The remaining notes are on the crystal's structure and ground state.", "In a crystal of molecules, the gap in r²SCAN+rVV10 was typically 35 to 45% narrower than by G₀W₀ in our tests."], "structure": {"cell": {"a": 5.606, "b": 8.32, "c": 10.769, "alpha": 82.67, "beta": 80.82, "gamma": 75.78}, "sites": [["C", "1a", 0, 0, 0], ["C", "1a", 0.0187, 0.5561, 0.0834], ["C", "1a", 0.0308, 0.9019, 0.7955], ["C", "1a", 0.25, 0.9215, 0.0073], ["C", "1a", 0.2777, 0.8218, 0.8024], ["C", "1a", 0.2939, 0.0551, 0.1934], ["C", "1a", 0.3248, 0.2534, 0.7833], ["C", "1a", 0.3738, 0.9363, 0.1124], ["C", "1a", 0.3857, 0.8291, 0.9083], ["C", "1a", 0.4232, 0.0663, 0.2979], ["C", "1a", 0.4209, 0.1991, 0.6663], ["C", "1a", 0.6196, 0.2698, 0.6091], ["C", "1a", 0.6629, 0.4721, 0.2746], ["C", "1a", 0.6724, 0.3771, 0.6835], ["C", "1a", 0.6759, 0.426, 0.1536], ["C", "1a", 0.7583, 0.9406, 0.4109], ["C", "1a", 0.8088, 0.6108, 0.4332], ["C", "1a", 0.8286, 0.5602, 0.301], ["C", "1a", 0.8468, 0.4838, 0.6548], ["C", "1a", 0.8531, 0.4687, 0.0574], ["C", "1a", 0.8924, 0.7661, 0.439], ["C", "1a", 0.8921, 0.9896, 0.8951], ["C", "1a", 0.9845, 0.4886, 0.52], ["C", "1a", 1.0077, 0.6005, 0.2047], ["H", "1a", 0.0535, 0.3662, 0.4849], ["H", "1a", 0.1364, 0.6702, 0.2234], ["H", "1a", 0.1539, 0.5928, 0.0086], ["H", "1a", 0.1271, 0.1528, 0.185], ["H", "1a", 0.1726, 0.2184, 0.8469], ["H", "1a", 0.3847, 0.7531, 0.7251], ["H", "1a", 0.3462, 0.1146, 0.6236], ["H", "1a", 0.548, 0.8461, 0.1231], ["H", "1a", 0.5778, 0.7649, 0.9138], ["H", "1a", 0.5201, 0.442, 0.3482], ["H", "1a", 0.5428, 0.3603, 0.134], ["H", "1a", 0.6162, 0.9807, 0.4899], ["H", "1a", 0.6161, 0.6241, 0.477], ["H", "1a", 0.7172, 0.2465, 0.5158], ["H", "1a", 0.6986, 0.0491, 0.8906], ["H", "1a", 0.8877, 1.0229, 0.3943], ["H", "1a", 0.8588, 0.4386, 0.9617], ["H", "1a", 0.8894, 0.0668, 0.0776], ["H", "1a", 0.9456, 0.8933, 0.714], ["O", "1a", 0.1937, 0.5587, 0.5154], ["O", "1a", 0.2404, 0.8247, 0.4986], ["O", "1a", 0.3492, 0.1698, 0.3741], ["O", "1a", 0.6388, 0.9495, 0.3017], ["O", "1a", 0.8714, 0.5761, 0.7291], ["N", "1a", 0.1045, 0.7359, 0.4819], ["S", "1a", 0.4727, 0.3904, 0.8236]], "relaxed_in": "r²SCAN+rVV10", "starting_structure": "a measured one from the Crystallography Open Database"}, "values": {"mean_charges_e": {"C": 0.13, "H": 0.08, "O": -0.96, "N": -0.1, "S": 0.34}, "charges_of_unlike_sites_e": {"C1": -0.05, "C2": -0.04, "C3": -0.03, "C4": -0.01, "C5": -0.03, "C6": -0.04, "C7": -0.29, "C8": -0.04, "C9": -0.05, "C10": 1.58, "C11": 0.01, "C12": -0.01, "C13": -0.06, "C14": -0.24, "C15": -0.05, "C16": 0.51, "C17": 0.05, "C18": -0.03, "C19": 1.04, "C20": -0.06, "C21": 0.52, "C22": -0.04, "C23": 0.44, "C24": -0.04, "H1": 0.12, "H2": 0.05, "H3": 0.07, "H4": 0.08, "H5": 0.13, "H6": 0.07, "H7": 0.1, "H8": 0.1, "H9": 0.08, "H10": 0.08, "H11": 0.05, "H12": 0.1, "H13": 0.1, "H14": 0.08, "H15": 0.06, "H16": 0.08, "H17": 0.06, "H18": 0.06, "H19": 0.07, "O1": -0.72, "O2": -0.53, "O3": -1.23, "O4": -1.14, "O5": -1.18}, "mean_basin_volumes_Å3": {"C": 10.2, "H": 6.2, "O": 15.8, "N": 8.4, "S": 24.5}}, "ground_state": {"method": "r²SCAN+rVV10", "program": "our DFT code", "energy_above_hull_meV_per_atom": 296, "magnetic_order": "none"}, "notes_on_the_results": {"notes": ["The remaining notes are on the crystal's structure and ground state.", "Its volume ends 7% smaller than in the measured structure from which it began. The calculation leaves out thermal and zero-point expansion."]}, "run_times": {"this_property": ["Our DFT code, r²SCAN+rVV10 single point with Bader charges (50 atoms, 96 k-points): 47 s on 16 vCPUs (AMD EPYC)."]}}